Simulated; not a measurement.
{"formula": "RaCa2In6O12", "space_group": "P-6", "property": "relaxed structure and formation energy", "method": {"name": "r²SCAN", "program": "dft", "known_error": "On oxides and halides in our tests, it missed measured formation enthalpies by 0.07 eV per atom and volumes by 1% on average."}, "notes": ["A learned potential took the relaxation's first steps, and DFT finished it. No distortion of lower symmetry was looked for, except any that an order of spins or orbitals brings, so the crystal may be unstable against one.", "The values with spin–orbit coupling rest on a further run, with no atom moved. All the others leave it out.", "The hull is built from a list of measured and predicted phases of these elements, in the same method. Most of those were relaxed by a learned potential and then loosely by DFT, which in a few left the potential's cell as it was.", "A label such as Ca1 counts that element's sites, in the structure's order.", "The formation energy is relative to bcc Ra, fcc Ca, tetragonal In and O₂ molecules.", "Our list of phases has no other structure of this formula, so none was compared.", "Nearly all the compounds of Ra from which the hull is built are copies of like elements' compounds, so a missing competing phase is likelier than usual.", "Radium has no stable isotope, so this crystal is radioactive.", "The gap in r²SCAN is typically 20 to 30% too narrow, by our tests."], "values": {"formation_energy_eV_per_atom": -2.214, "energy_above_hull_meV_per_atom": 0, "cohesive_energy_eV_per_atom": 4.79, "band_gap_eV": 2.67, "gap_is_direct": false, "least_direct_gap_eV": 2.69, "density_g_per_cm3": 7.06, "volume_Å3_per_atom": 13.3, "magnetic_order": "none", "formation_energy_with_spin_orbit_eV_per_atom": -2.212, "band_gap_with_spin_orbit_eV": 2.67, "least_direct_gap_with_spin_orbit_eV": 2.69, "dimensions_of_bonding": 3, "is_polar": false, "nearest_neighbours_Å": {"In–O": 2.14, "Ca–O": 2.39, "Ra–O": 2.75}, "neighbours": {"Ra": "9 O (3 at 2.75 and 6 at 3.01 Å)", "Ca1": "9 O (6 at 2.42 and 3 at 3.05 Å)", "Ca2": "6 O at 2.39 Å [CaO₆ trigonal prism]", "In1 and In2": "6 O at 2.14 to 2.27 Å [InO₆ octahedron, angles 81 to 101°]", "O1": "3 In (2 at 2.14 and 1 at 2.17 Å), 1 Ra at 2.75 Å and 1 Ca at 3.05 Å", "O2 and O3": "3 In at 2.18 to 2.27 Å and 2 Ca at 2.39 to 2.42 Å", "O4": "3 In (2 at 2.19 and 1 at 2.20 Å) and 2 Ra at 3.01 Å"}, "shortest_distances_of_other_pairs_Å": {"Ca–In": 3.18, "Ra–Ra": 3.26, "Ca–Ca": 3.26, "In–In": 3.26, "Ra–In": 3.5}, "lowest_mixture_of_other_formulas": [{"formula": "CaIn2O4", "space_group": "Pnma", "share_of_atoms": 0.667, "formation_energy_eV_per_atom": -2.264, "structure_is_by_analogy": true}, {"formula": "RaIn2O4", "space_group": "P2_1/m", "share_of_atoms": 0.333, "formation_energy_eV_per_atom": -2.111, "structure_is_by_analogy": true}], "energy_above_that_mixture_meV_per_atom": -1}, "structure": {"cell": {"a": 9.948, "c": 3.259}, "sites": [["Ra", "1a", 0, 0, 0], ["Ca", "1c", "1/3", "2/3", 0], ["Ca", "1f", "2/3", "1/3", 0.5], ["In", "3j", 0.0055, 0.3548, 0], ["In", "3k", 0.3539, 0.3493, 0.5], ["O", "3j", 0.1148, 0.799, 0], ["O", "3j", 0.5316, 0.3975, 0], ["O", "3k", 0.1302, 0.5286, 0.5], ["O", "3k", 0.2902, 0.1033, 0.5]], "relaxed_in": "r²SCAN", "before_relaxation": {"source": "a guess, made by putting other elements into another crystal's structure, with its cell estimated from like compounds, by learned potentials and a fit to DFT's volumes", "space_group": "P-6", "cell": {"a": 9.938, "c": 3.254}, "sites": [["Ra", "1a", 0, 0, 0], ["Ca", "1c", "1/3", "2/3", 0], ["Ca", "1f", "2/3", "1/3", 0.5], ["In", "3j", 0.0053, 0.3552, 0], ["In", "3k", 0.3544, 0.3498, 0.5], ["O", "3j", 0.1139, 0.8006, 0], ["O", "3j", 0.5311, 0.3971, 0], ["O", "3k", 0.1308, 0.5288, 0.5], ["O", "3k", 0.2918, 0.1043, 0.5]]}}, "notes_on_the_results": {"notes": ["Through its 9 O, Ra shares faces with 2 Ra and 3 In, edges with 6 In, and corners with 3 Ca and 6 In. Through its 9 O, Ca1 shares faces with 2 Ca and 3 In, edges with 6 In, and corners with 3 Ra and 6 In. Through its 6 O, Ca2 shares faces with 2 Ca, edges with 3 In, and corners with 12 In. Through its 6 O, In1 shares faces with 1 Ra and 1 Ca, edges with 4 In, and corners with 2 Ra, 4 Ca and 4 In (In–O–In 123 to 127°). Through its 6 O, In2 shares edges with 2 Ra, 3 Ca and 4 In, and corners with 2 Ca and 4 In (In–O–In 123 to 127°).", "The relaxed crystal is itself among the listed phases, one built by analogy with a form of BaCa₂In₆O₁₂.", "No moments survive from a start with parallel spins.", "The band gap is indirect, from a point near k = (0.07, 0, 0.08) to Γ. At their nearest, the two edges' k-points lie 0.16 Å⁻¹ apart. The least direct gap lies at Γ. Here k is in the reciprocal axes of the conventional cell."]}, "run_times": {"relaxation_and_ground_state": ["The learned potential PET-MAD, first guess at the structure, which DFT may not use (21 atoms): 13 s on 4 vCPUs (AMD EPYC).", "r²SCAN single point, 3 runs (21 atoms): from 28 s (24 k-points) to 2.6 min (63 k-points, spin-polarised) on 4 vCPUs (Intel Xeon), summing to 4.5 min.", "r²SCAN relaxation (21 atoms, 63 k-points, 6 steps): 49 s on 16 vCPUs (Intel Xeon).", "r²SCAN single point with band energies (21 atoms, 63 k-points, bands at 68 k-points): 21 s on 16 vCPUs (Intel Xeon).", "r²SCAN single point with band energies (21 atoms, 63 k-points, bands at 9 k-points): 52 s on 4 vCPUs (Intel Xeon).", "r²SCAN+SOC single point with band energies (21 atoms, 24 k-points, bands at 10 k-points): 83 s on 16 vCPUs (Intel Xeon).", "Together these used 63 vCPU-minutes."]}}